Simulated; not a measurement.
{"formula": "As2O3", "space_group": "P2_1/c", "property": "relaxed structure and ground state", "method": {"name": "MS2", "program": "VASP 6.6.1", "in_general": "The crystal is relaxed with density functional theory in VASP, a plane-wave PAW code, using MS2, a meta-GGA functional, with spin. DFT starts from a learned potential's guess (PET-MAD or PET-OMat) where that lies near the starting structure, and from the starting structure too where the guess goes far. A few collinear magnetic orders are tried wherever a moment survives, and the relaxation keeps the starting symmetry unless such an order lowers it. All this is at 0 K, for perfectly ordered crystals, without zero-point energy, spin–orbit coupling, a Hubbard U or long-range dispersion forces. VASP gives the energies, forces and stresses, and our own optimiser moves the atoms and the cell, with the stress corrected for the finite cutoff. In our tests, runs on one structure settled in states up to 0.17 eV per atom apart, and volumes were up to 8% too small."}, "values": {"volume_Å3_per_atom": 16.72, "density_g_per_cm3": 3.93, "formation_energy_eV_per_atom": -1.295, "band_gap_eV": 4.41, "least_direct_gap_eV": 4.53, "magnetic_order": "none"}, "structure": {"cell": {"a": 4.543, "b": 13.476, "c": 6.871, "beta": 127.36}, "sites": [["As", "4e", 0.1658, 0.156, 0.1484], ["As", "4e", 0.3091, 0.1067, 0.7592], ["O", "4e", -0.0243, 0.6115, 0.6434], ["O", "4e", 0.1612, 0.2158, 0.5794], ["O", "4e", 0.2976, 0.6489, 0.4484]], "relaxed_in": "MS2", "starting_structure": "a measured one from the Crystallography Open Database", "before_relaxation": {"space_group": "P2_1/c", "cell": {"a": 4.53, "b": 12.99, "c": 6.698, "beta": 128.56}, "sites": [["As", "4e", 0.1459, 0.1496, 0.1416], ["As", "4e", 0.2846, 0.1017, 0.7423], ["O", "4e", 0.01, 0.6025, 0.6613], ["O", "4e", 0.1271, 0.219, 0.5647], ["O", "4e", 0.3156, 0.6381, 0.4608]]}}, "measured": ["Measured at an unlisted temperature: a = 4.530 Å, b = 12.990 Å, c = 6.698 Å and β = 128.56° (Pertlik, Monatshefte für Chemie - Chemical Monthly, 1978; COD 9009693). The relaxed volume is 8.5% larger. In the measured cell, the relaxed fractional coordinates put every atom within 0.17 Å of its measured place."], "notes_on_the_results": {"notes": ["Relaxed As₂O₃: space group P2_1/c, 20 atoms in the primitive cell, 16.72 Å³ per atom, 3.93 g/cm³", "Neighbours: As1 has 3 O (1 at 1.78, 1 at 1.79 and 1 at 1.80 Å) [AsO₃ trigonal pyramid]. As2 has 3 O (1 at 1.77, 1 at 1.78 and 1 at 1.79 Å) [AsO₃ trigonal pyramid]. O1 has 2 As at 1.78 and 1.80 Å (126° apart). O2 has 2 As at 1.77 and 1.79 Å (133° apart). O3 has 2 As at 1.78 and 1.79 Å (126° apart).", "The strongest bonds, judged by their lengths, form layers, and the shortest contact between those is O–O at 3.65 Å.", "Formation energy: −1.295 eV per atom, from grey As (space group R-3m) and O₂ molecules.", "Magnetism: no moments survive from a start with parallel spins.", "Band gap (MS2): 4.41 eV, indirect, from a point near k = (0.04, 0, 0.09) to a point near k = (0.36, 0, −0.63). The least direct gap is 4.53 eV, at a point near k = (0.31, 0, −0.58). Here k is in the reciprocal axes of the conventional cell."]}, "run_times": {"this_calculation": ["VASP, MS2 single point (20 atoms, 16 k-points, spin-polarised, light settings): 12 min on 4 vCPUs (AMD EPYC).", "The learned potential PET-OMat, finite-difference Hessian to precondition DFT's relaxation, 2 runs (20 atoms): 10 to 13 s each on 4 vCPUs (AMD EPYC).", "VASP, MS2 relaxation, 2 runs (20 atoms): 28 min (72 k-points, 6 steps) and 57 min (16 k-points, 26 steps) on 16 vCPUs (AMD EPYC).", "VASP, MS2 single point with band energies (20 atoms, 30 k-points, bands at 171 k-points): 32 min on 16 vCPUs (AMD EPYC).", "Together these used 32 vCPU-hours."]}}